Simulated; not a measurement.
{"formula": "MnBPO", "space_group": "Pmc2_1", "property": "phonon spectrum", "method": {"name": "harmonic phonons by finite displacements in r²SCAN", "program": "Our DFT code for the forces and phonopy 4.13 for the interpolation, with our own scripts for the force constants and sums", "known_error": "In our tests of r²SCAN, 11 of 136 crystals with a measured structure had an imaginary mode, and in 7 crystals whose lowest mode was at 20i to 73i cm⁻¹, VASP's lay within 9 cm⁻¹ of it."}, "notes": ["The force constants are from frozen waves at 8 distinct wavevectors, on a superlattice that is at least 6 Å across.", "The electrons are smeared by 0.15 eV, which weakens any anomaly that comes from the Fermi surface.", "The zone's boundary is listed only where a wave doubles the cell.", "The k-points can move a metal's low modes far: in our tests a denser mesh raised one by half in one metal, and made a large imaginary one real in another.", "The dispersion's lines are in the reciprocal axes of the conventional cell, and run from Γ up to the wave that doubles the primitive cell. A point with * is interpolated, which is least sure for the lowest branches, and can make a real mode imaginary. On a superlattice under 10 Å across, a low mode with * can be off by half or more, as one was in our test of HfVGe.", "A negative frequency is an imaginary one.", "Wavevectors q are in the reciprocal axes of the conventional cell.", "The remaining notes are on the crystal's structure and ground state.", "r²SCAN can give a metal moments that are too large, or that the real one lacks, and can choose the wrong order."], "caution": "Some of these results are doubtful; see the notes after them.", "values": {"has_imaginary_modes": true, "most_imaginary_frequency_cm-1": -140, "most_imaginary_at": "q = (0, 1/2, 0)", "highest_frequency_cm-1": 986, "optical_frequencies_at_gamma_cm-1": [-43, 75, 154, 156, 182, 185, 240, 308, 329, 343, 401, 438, 443, 493, 581, 598, 676, 737, 748, 840, 938], "frequencies_at_zone_boundary_cm-1": {"q = (0, 1/2, 0)": [-140, 49, 58, 104, 116, 124, 140, 171, 212, 246, 310, 321, 344, 387, 449, 451, 498, 578, 598, 677, 739, 748, 840, 986], "q = (1/2, 0, 0)": [-117, 71, 95, 118, 124, 137, 163, 188, 246, 302, 356, 373, 383, 410, 435, 440, 449, 598, 644, 669, 704, 715, 828, 881], "q = (1/2, 0, 1/2)": [-42, -42, 79, 79, 204, 204, 255, 255, 261, 261, 356, 356, 367, 367, 434, 434, 471, 471, 622, 622, 756, 756, 877, 877], "q = (0, 1/2, 1/2)": [-18, -18, 89, 89, 147, 147, 200, 200, 277, 277, 334, 334, 357, 357, 412, 412, 515, 515, 591, 591, 810, 810, 897, 897], "q = (0, 0, 1/2)": [27, 27, 115, 115, 154, 154, 207, 207, 262, 262, 334, 334, 357, 357, 414, 414, 512, 512, 591, 591, 810, 810, 896, 896], "q = (1/2, 1/2, 0)": [73, 85, 99, 121, 124, 146, 167, 192, 246, 292, 348, 375, 380, 416, 419, 445, 464, 618, 634, 645, 704, 715, 826, 880], "q = (1/2, 1/2, 1/2)": [95, 95, 97, 97, 195, 195, 245, 245, 276, 276, 355, 355, 367, 367, 435, 435, 470, 470, 624, 624, 756, 756, 876, 876]}, "dispersion_cm-1": {"(ζ, 0, 0)": {"ζ = 0": [-43, 0, 0, 0, 75, 154, 156, 182, 185, 240, 308, 329, 343, 401, 438, 443, 493, 581, 598, 676, 737, 748, 841, 938], "ζ = 1/8*": [-89, 37, 46, 53, 113, 144, 153, 161, 235, 248, 304, 326, 359, 405, 437, 438, 488, 584, 608, 672, 734, 742, 838, 929], "ζ = 1/4*": [-120, 60, 73, 90, 132, 140, 161, 174, 231, 306, 315, 324, 381, 409, 428, 438, 473, 590, 633, 662, 726, 727, 833, 908], "ζ = 1/3*": [-123, 69, 84, 109, 127, 137, 162, 186, 237, 309, 335, 343, 389, 406, 430, 439, 462, 594, 651, 653, 716, 721, 830, 894], "ζ = 3/8*": [-122, 71, 89, 114, 125, 136, 163, 187, 241, 306, 346, 350, 390, 406, 432, 440, 456, 595, 650, 658, 712, 718, 829, 889], "ζ = 1/2": [-117, 71, 95, 118, 124, 137, 163, 188, 246, 302, 356, 373, 383, 410, 435, 440, 449, 598, 644, 669, 704, 715, 828, 881]}, "(0, ζ, 0)": {"ζ = 0": [-43, 0, 0, 0, 75, 154, 156, 182, 185, 240, 308, 329, 343, 401, 438, 443, 493, 581, 598, 676, 737, 748, 841, 938], "ζ = 1/8*": [-76, 28, 35, 42, 71, 149, 154, 188, 189, 240, 308, 328, 343, 398, 440, 444, 493, 580, 598, 676, 736, 748, 840, 946], "ζ = 1/4*": [-111, 44, 59, 65, 78, 141, 147, 188, 201, 242, 308, 325, 344, 393, 445, 446, 495, 579, 598, 676, 736, 749, 840, 963], "ζ = 3/8*": [-133, 48, 60, 86, 108, 130, 141, 179, 209, 244, 309, 322, 344, 388, 448, 449, 497, 578, 598, 677, 738, 748, 840, 979], "ζ = 1/2": [-140, 49, 58, 104, 116, 124, 140, 171, 212, 246, 310, 321, 344, 387, 449, 451, 498, 578, 598, 677, 739, 748, 840, 986]}, "(0, 0, ζ)": {"ζ = 0": [-43, 0, 0, 0, 75, 154, 156, 182, 185, 240, 308, 329, 343, 401, 438, 443, 493, 581, 598, 676, 737, 748, 841, 938], "ζ = 1/8*": [-40, 25, 41, 75, 82, 149, 156, 182, 207, 247, 305, 329, 342, 393, 434, 445, 493, 582, 598, 642, 755, 764, 845, 935], "ζ = 1/4*": [-30, 37, 78, 103, 120, 151, 177, 179, 241, 262, 302, 330, 340, 377, 424, 446, 496, 584, 588, 597, 774, 796, 859, 926], "ζ = 3/8*": [-7, 36, 102, 123, 130, 170, 174, 216, 254, 265, 329, 332, 338, 364, 412, 435, 501, 540, 587, 594, 795, 812, 877, 913], "ζ = 1/2": [27, 27, 115, 115, 154, 154, 207, 207, 262, 262, 334, 334, 357, 357, 414, 414, 512, 512, 591, 591, 810, 810, 896, 896]}}, "density_of_states": {"bin_width_cm-1": 50, "percent_of_modes": [3, 10, 5, 8, 7, 6, 7, 8, 10, 4, 2, 4, 6, 1, 3, 4, 3, 4, 2, 0], "percent_imaginary": 2.3}, "mean_frequency_cm-1": null, "zero_point_energy_meV_per_atom": null, "vibrational_entropy_J_per_K_mol_atoms": null, "isochoric_heat_capacity_J_per_K_mol_atoms": null}, "structure": {"cell": {"a": 3.309, "b": 6.489, "c": 4.649}, "sites": [["Mn", "2a", 0, 0.1471, 0], ["B", "2b", 0.5, 0.3999, 0.4023], ["P", "2a", 0, 0.2335, 0.5047], ["O", "2b", 0.5, 0.4098, 0.0722]], "relaxed_in": "r²SCAN", "starting_structure": "a calculated one from the Open Quantum Materials Database"}, "ground_state": {"method": "r²SCAN", "program": "our DFT code", "energy_above_hull_meV_per_atom": 398, "magnetic_order": "antiferromagnetic"}, "notes_on_the_results": {"notes": ["The imaginary modes weren't calculated again with more k-points, although too few can make one where the bands are steep.", "There are imaginary modes at 5 of the 8 wavevectors that were calculated. The lowest calculated mode is 140i cm⁻¹ at q = (0, 1/2, 0). It has 52% of its kinetic energy on P, 20% on O, 17% on Mn and 11% on B, and moves the atoms mostly along a. P moves furthest. So in r²SCAN the crystal would distort at 0 K, but that functional can invent such a mode in a magnetic metal. In our test it gave a stable ferromagnet (hcp Co) a mode of about 250i cm⁻¹ in two codes, where PBEsol has a real one at 266 cm⁻¹.", "The sums over the modes don't count as values, since they need every mode to be real. With every imaginary mode, which is 2.3% of all, taken as a real one of the same size, the sums over the zone give a mean frequency of 390 cm⁻¹, a zero-point energy of 72.5 meV per atom, and at 298 K an entropy of 20.5 and a heat capacity of 18.2 J/(K·mol of atoms). The lowest gap in the spectrum runs from 677 to 704 cm⁻¹.", "It's calculated as a metal, without LO–TO splitting, so if the real crystal has a gap, the top of each band of modes may be too low.", "The forces are those of its calculated antiferromagnetic order at 0 K.", "The remaining notes are on the crystal's structure and ground state.", "The ground state's bands, in r²SCAN, touch or overlap only slightly, and that functional can close a real gap."]}, "run_times": {"this_property": ["Our DFT code, r²SCAN single point, 65 runs (spin-polarised): from 22 s (16 atoms, 480 k-points) to 2.7 min (32 atoms, 240 k-points) on 16 vCPUs (AMD EPYC), summing to 79 min.", "phonopy, phonon spectrum and thermal properties from given force constants (8 atoms): 2 s on 4 vCPUs (AMD EPYC).", "phonopy, phonon density of states from given force constants (8 atoms): 2 s on 4 vCPUs (AMD EPYC).", "phonopy, phonon dispersion from given force constants (8 atoms): 2 s on 4 vCPUs (AMD EPYC).", "Together these used 21 vCPU-hours."]}}